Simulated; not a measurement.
{"material": "amorphous ZrO₂", "defect": "As in place of O", "method": "These results are calculated by density functional theory, in the hybrid HSE06 unless a key names another functional. The film is modelled by 6 periodic cells, with no surface, which were chosen from 12 for a low energy and a wide gap. First the learned potential PET-MAD-S 1.6 quenched them from the melt at about 70 K/ps, with springs to keep hot anions from pairing. r²SCAN then aged each by keeping whichever of over 100 local disturbances lowered it, and r²SCAN+rVV10 relaxed it to zero stress. Plain r²SCAN then relaxed its atoms once more. Each site is a random O atom of a cell. The film only relaxes about the defect, and isn't melted or annealed with it, so an impurity that was there during growth may be bonded otherwise. Our plane-wave PAW DFT code relaxed each charge at fixed volume and spin, first in r²SCAN (500 eV) from distorted starts and from the neighbouring charges' structures, and then in HSE06 (450 eV) from the best of those, at Γ. Spin–orbit coupling and zero-point motion are left out. Charged cells have Kumagai and Oba's correction, and vertical levels that of Gake et al., both in our own code, with the film's dielectric constants from perturbation theory in r²SCAN, at Γ in one to three of its cells.", "known_error": "In our tests, mostly on vacancies, H and main-group guests in oxides and nitrides, a site's thermodynamic level in HSE06 moved by 0.05 eV in VASP at the same structures (root mean square), by 0.2 in a cell four times as large, and by 0.2 with 60% more starts, which moved a mean of six sites by 0.1. Most hardly moved, and a few by 1 eV or more. Those starts moved HSE06's vertical levels by 0.4 eV, and formation energies in both HSE06 and r²SCAN by 0.2, apart from two sites in Si₃N₄. Where we compared them, HSE06's gaps of such cells lay from about 1.5 eV under measured ones (SiO₂ and AlN) to about 1 over (Nb₂O₅), so whether a level near an edge is in a real film's gap isn't settled.", "check_against_measurements": "In HSE06, eleven vertical levels in amorphous oxides were 0.9 eV from measured absorption, photoemission and detrapping energies (root mean square), which misses our bar of 0.6, though an absorption also has the attraction that these leave out. The error in a change was 1.2 eV, against 2.1 for predicting none. HSE06's thermodynamic levels in two silicate glasses failed against redox potentials in melts: under 80% of pairs were in order, and changes were worse than predicting none. A melt compensates each charge and these cells don't, and the errors follow the defect's charge, by about 1 eV for each unit.", "definitions": "A level is the Fermi level at which two relaxed charges are equal in energy, whatever barrier lies between them. A vertical level keeps the atoms of its first charge, and has no attraction between electron and hole. Each method's edges are its own highest filled and lowest empty levels of the same cell with nothing added. They can be tail states, and they and the film's own traps can lie on the miscoordinated atoms that a fast quench leaves. U is the level at which a charge gains an electron less that at which it loses one. It is given only at sites where every carrier is on or beside the defect, so its mean needn't be the difference of the mean levels. A carrier counts as spread if under about half of it lies in a sphere of 15 atoms' volume. So small a cell can't hold a shallow, hydrogen-like state. A state with no unpaired electron is spin-restricted. Each method has its own state of each charge, which is the lowest that it found, except that one with a spread carrier has to be 0.7 eV lower to count, and one with a carrier trapped elsewhere 0.5 eV. Charges that weren't tried can be lower, as the film itself can trap further carriers. A bond is any contact within 0.45 Å of the covalent radii's sum that no third atom bridges at over 80°. Formation energies have the Fermi level at the method's own valence edge, and exchange atoms with black As and O₂ molecules. They leave out what the glass itself gained, where undoing the defect shows a gain. An atom's spin or share is that in its Voronoi cell.", "charges_tried": ["+1", "0", "−1"], "site": "2 of 6", "place_angstrom": [7.83, 4.8, 4.19], "bonds_of_the_O_that_was_there_in_r2scan": "Zr at 2.07, Zr at 2.15, Zr at 2.15, Zr at 2.18 Å", "the_host_cells_atoms_by_number_of_bonds_in_r2scan": {"O": {"2": 3, "3": 43, "4": 26}, "Zr": {"5": 1, "6": 15, "7": 16, "8": 4}}, "structure_before_relaxing_made_from_the_r2scan_host": {"lattice_angstrom": [[10.861, 0.151, -0.11], [0.15, 10.76, 0.045], [-0.113, 0.045, 11.464]], "positions_angstrom": {"O1": [0.73, 4.31, 7.29], "O2": [6.19, 6.11, 2.67], "O3": [8.78, 1.59, 7.95], "O4": [4.35, 8.71, 2.46], "O5": [4.2, 3.57, 3.59], "O6": [9.13, 3.8, 9.23], "O7": [7.6, 9.47, 9.8], "O8": [1.07, 7.69, 3.89], "O9": [5.86, 8.81, 6.15], "O10": [7.68, 1.45, 10.52], "O11": [6.76, 4.52, 10.33], "O12": [4.13, 9.44, 11.27], "O13": [4.54, 1.29, 11.32], "O14": [1.92, 7.58, 10.97], "O15": [0.41, 2.26, 9.18], "O16": [2.06, 2.89, 0.31], "O17": [6.11, 3.83, 1.19], "O18": [1.89, 5.22, 5.14], "O19": [6.24, 3.5, 5.52], "O20": [0.19, 0.56, 0.43], "O21": [4.6, 7.07, 7.99], "O22": [7.41, 7.14, 4.8], "O23": [0.77, 10.2, 3.79], "O24": [3.66, 10.44, 4.67], "O25": [0.07, 10.2, 6.84], "O26": [3.08, 10.4, 7.68], "O27": [3.69, 4.33, 6.91], "O28": [3.76, 1.9, 5.94], "O29": [10.2, -0.07, 9.42], "O30": [2.92, 2.02, 8.66], "O31": [1.68, 2.32, 4.25], "O32": [6.6, 6.89, 9.81], "O33": [0.8, 1.76, 6.66], "O34": [5.22, 6.02, 5.3], "O35": [10.17, 5.62, 4.28], "O36": [10.24, 1.79, 2.98], "O37": [8.07, 9.63, 7.39], "O38": [2.84, 6.3, 2.16], "O39": [9.06, 10.29, 1.9], "O40": [8.75, 6.04, 10.92], "O41": [6.71, 9.46, 3.83], "O42": [2.85, 5.44, 9.22], "O43": [2.15, 10.86, 10.16], "O44": [7.63, 2.49, 3.04], "O45": [9.8, 7.99, 6.16], "O46": [0.65, 5.04, 10.47], "O47": [8.58, 4.92, 1.79], "O48": [0.96, 8.74, 9.03], "O49": [7.55, 6.92, 7.42], "O50": [1.6, 6.89, 7.17], "O51": [6.26, 4.65, 7.89], "O52": [5.37, 1.07, 2.92], "O53": [9.03, 4.99, 6.86], "O54": [10.57, 6.73, 1.85], "O55": [10.1, 6.87, 8.51], "O56": [10.09, 3.06, 0.39], "O57": [6.09, 0.96, 6.67], "O58": [9.24, 8.35, 3.64], "O59": [0.41, 4.04, 2.4], "O60": [6.71, 10.44, 1.16], "O61": [7.72, 7.58, 1.28], "O62": [10.16, 8.82, 0.2], "O63": [8.83, 10.87, 4.72], "O64": [4.8, 6.33, 11.43], "O65": [9.67, 2.81, 5.3], "O66": [4.3, 3.73, 10.22], "O67": [3.55, 7.81, 4.91], "O68": [1.77, 8.99, 1.58], "O69": [2.76, 0.76, 2.15], "O70": [5.67, 1.89, 8.96], "O71": [5.43, 10.08, 8.53], "Zr72": [6.92, 5.76, 0.53], "Zr73": [5.48, 7.71, 4.08], "Zr74": [2.1, 3.29, 6.04], "Zr75": [3.45, 6.35, 6.39], "Zr76": [9.7, 1.86, 10.3], "Zr77": [2.2, 3.52, 9.95], "Zr78": [5.98, 2.73, 10.94], "Zr79": [10.01, 8.99, 7.95], "Zr80": [4.66, 10.47, 6.44], "Zr81": [8.51, 6.56, 3.11], "Zr82": [-0.11, 6.03, 6.3], "Zr83": [7.44, 0.43, 2.96], "Zr84": [0.94, 1.93, 1.68], "Zr85": [8.24, 5.58, 8.99], "Zr86": [4.92, 5.52, 9.45], "Zr87": [8.14, 9.26, 0.3], "Zr88": [8.09, 9.03, 5.37], "Zr89": [9.41, 3.56, 3.41], "Zr90": [4.7, 10.61, 1.38], "Zr91": [6.38, 8.25, 8.31], "Zr92": [7.22, 0.53, 8.55], "Zr93": [1.25, 6.65, 9.27], "Zr94": [5.25, 2.88, 7.09], "Zr95": [7.05, 5.39, 6.02], "Zr96": [2.51, 9.1, 3.61], "Zr97": [10.63, 8.91, 2.32], "Zr98": [10.33, 5.08, 0.46], "Zr99": [10.6, 0.93, 4.9], "Zr100": [3.9, 0.38, 9.58], "Zr101": [9.94, 3.18, 7.4], "Zr102": [0.9, 9.53, 11.03], "Zr103": [3.56, 7.54, 0.77], "Zr104": [1.12, 0.43, 8.23], "Zr105": [6.09, 3.96, 3.24], "Zr106": [1.28, 5.77, 3.23], "Zr107": [3.61, 1.68, 3.81], "As108": [7.83, 4.8, 4.19]}}, "gap_in_hse06_ev": 5.35, "gap_in_r2scan_ev": 4.2, "levels": [{"charges": "+1/0", "above_valence_edge_in_hse06_ev": 4.64, "below_conduction_edge_in_hse06_ev": 0.71, "above_valence_edge_in_r2scan_ev": 3.73, "notes_on_hse06": ["Here a carrier lies mainly on the film's atoms beyond the defect's first neighbours at charge 0, in a trap that the film has anyway or that the defect made."]}, {"charges": "0/−1", "above_valence_edge_in_hse06_ev": 4.48, "below_conduction_edge_in_hse06_ev": 0.87, "above_valence_edge_in_r2scan_ev": 3.71, "notes_on_hse06": ["Here a carrier lies mainly on the film's atoms beyond the defect's first neighbours at charge 0, in a trap that the film has anyway or that the defect made."]}, {"charges": "+1/−1", "above_valence_edge_in_hse06_ev": 4.56, "below_conduction_edge_in_hse06_ev": 0.79, "above_valence_edge_in_r2scan_ev": 3.72}], "vertical_levels": [{"from_charge": "−1", "to_charge": "0", "above_valence_edge_in_hse06_ev": 3.16, "below_conduction_edge_in_hse06_ev": 2.19}], "states_in_hse06": [{"charge": "+1", "unpaired_electrons": 0, "carriers": "on or beside the defect", "lowest_of_the_charges_tried_at_fermi_levels": "below 4.56 eV", "formation_energy_in_r2scan_ev": 3.69, "correction_included_in_hse06_ev": 0.22, "bonds_of_the_added_As": "O at 1.85, Zr at 2.74, Zr at 2.75, Zr at 3.21 Å", "new_bonds_between_anions": ["O19–As108 at 1.85 Å"], "unpaired_electrons_tried_in_either_method": [0, 2], "starts": {"HSE06": 1, "r²SCAN": 15}, "largest_force_ev_per_angstrom": 0.036, "relaxed_positions_of_atoms_that_moved_over_0.15_angstrom": {"O2": [6.16, 6.58, 2.64], "O5": [3.51, 3.67, 3.76], "O7": [8.11, 9.1, 9.48], "O9": [5.72, 8.82, 6.21], "O10": [8.0, 0.75, 10.51], "O11": [6.76, 4.51, 10.5], "O17": [5.72, 4.27, 1.35], "O18": [1.67, 5.28, 5.1], "O19": [6.48, 3.43, 5.89], "O29": [10.38, -0.08, 9.36], "O30": [3.31, 2.16, 8.68], "O31": [1.53, 2.06, 4.22], "O34": [5.13, 5.94, 5.07], "O35": [9.94, 5.64, 4.27], "O36": [10.03, 1.89, 2.91], "O37": [8.01, 9.72, 7.2], "O38": [3.13, 6.14, 2.31], "O44": [7.24, 2.03, 1.34], "O51": [6.12, 4.67, 8.0], "O52": [5.31, 0.94, 2.99], "O57": [5.93, 1.03, 6.91], "O60": [6.66, 10.17, 1.15], "O61": [7.93, 7.65, 1.16], "O62": [10.27, 8.85, 0.1], "O63": [8.86, 10.97, 4.57], "O64": [4.8, 6.5, 11.44], "O66": [4.26, 3.83, 10.47], "O70": [5.92, 1.97, 9.24], "O71": [5.57, 10.03, 8.79], "Zr72": [6.94, 5.95, 0.5], "Zr73": [5.49, 7.95, 4.21], "Zr74": [2.08, 3.34, 5.87], "Zr78": [5.98, 2.8, 11.34], "Zr79": [9.86, 8.94, 8.08], "Zr81": [8.39, 6.71, 3.05], "Zr83": [7.48, 0.58, 2.68], "Zr87": [8.28, 9.44, 0.11], "Zr88": [8.28, 9.16, 5.24], "Zr89": [9.49, 3.7, 3.48], "Zr94": [5.09, 2.85, 7.43], "Zr105": [4.84, 4.94, 2.97], "As108": [6.84, 3.39, 4.07]}}, {"charge": "0", "unpaired_electrons": 1, "carriers": "some trapped elsewhere in the film", "formation_energy_in_r2scan_ev": 7.42, "bonds_of_the_added_As": "O at 1.89, Zr at 2.75, Zr at 2.77, Zr at 3.03 Å", "new_bonds_between_anions": ["O19–As108 at 1.88 Å"], "atoms_with_most_spin": [{"atom": "Zr95", "spin": 0.21, "from_the_added_atom_angstrom": 3.0, "bonds": "O at 2.05, O at 2.07, O at 2.15, O at 2.16, O at 2.22, O at 2.31 Å"}, {"atom": "Zr89", "spin": 0.18, "from_the_added_atom_angstrom": 2.8, "bonds": "O at 2.01, O at 2.04, O at 2.18, O at 2.22, O at 2.26, As at 2.77 Å"}, {"atom": "Zr81", "spin": 0.14, "from_the_added_atom_angstrom": 4.0, "bonds": "O at 1.99, O at 2.07, O at 2.09, O at 2.17, O at 2.25, O at 2.33, O at 2.56 Å"}], "unpaired_electrons_tried_in_either_method": [1], "starts": {"HSE06": 2, "r²SCAN": 18}, "largest_force_ev_per_angstrom": 0.025, "relaxed_positions_of_atoms_that_moved_over_0.15_angstrom": {"O2": [6.16, 6.56, 2.62], "O5": [3.46, 3.68, 3.76], "O7": [8.12, 9.11, 9.48], "O10": [8.0, 0.76, 10.52], "O11": [6.76, 4.5, 10.51], "O12": [3.97, 9.41, 11.31], "O17": [5.7, 4.26, 1.35], "O18": [1.72, 5.3, 5.12], "O19": [6.45, 3.43, 5.87], "O23": [0.71, 10.23, 3.66], "O29": [10.39, -0.08, 9.37], "O30": [3.31, 2.16, 8.67], "O31": [1.53, 2.05, 4.21], "O34": [5.14, 5.93, 5.03], "O36": [10.02, 1.91, 2.93], "O37": [8.02, 9.71, 7.2], "O38": [3.12, 6.12, 2.31], "O44": [7.17, 2.0, 1.37], "O51": [6.18, 4.65, 8.02], "O52": [5.28, 0.82, 2.96], "O57": [5.95, 1.02, 6.9], "O60": [6.64, 10.13, 1.11], "O61": [7.94, 7.65, 1.16], "O62": [10.29, 8.87, 0.1], "O63": [8.86, 10.96, 4.58], "O64": [4.81, 6.49, 11.43], "O66": [4.27, 3.82, 10.47], "O70": [5.92, 1.95, 9.23], "O71": [5.58, 10.02, 8.78], "Zr72": [6.95, 5.94, 0.51], "Zr73": [5.5, 7.94, 4.18], "Zr74": [2.11, 3.33, 5.85], "Zr78": [5.97, 2.79, 11.34], "Zr79": [9.88, 8.94, 8.09], "Zr81": [8.45, 6.71, 3.05], "Zr83": [7.44, 0.54, 2.71], "Zr87": [8.27, 9.43, 0.11], "Zr88": [8.3, 9.15, 5.24], "Zr89": [9.41, 3.73, 3.51], "Zr94": [5.12, 2.86, 7.41], "Zr102": [1.05, 9.54, 10.96], "Zr105": [4.86, 4.91, 2.99], "As108": [6.74, 3.19, 4.02]}}, {"charge": "−1", "unpaired_electrons": 0, "lowest_of_the_charges_tried_at_fermi_levels": "above 4.56 eV", "formation_energy_in_r2scan_ev": 11.13, "correction_included_in_hse06_ev": -0.09, "bonds_of_the_added_As": "Zr at 2.50, Zr at 2.57, Zr at 2.71, Zr at 3.25, Zr at 3.35 Å", "unpaired_electrons_tried_in_either_method": [0], "starts": {"HSE06": 1, "r²SCAN": 10}, "largest_force_ev_per_angstrom": 0.045, "relaxed_positions_of_atoms_that_moved_over_0.15_angstrom": {"O2": [6.12, 6.64, 2.61], "O3": [8.88, 1.53, 8.05], "O4": [4.27, 8.79, 2.58], "O5": [3.53, 3.69, 3.7], "O7": [8.22, 9.09, 9.44], "O9": [5.67, 8.83, 6.24], "O10": [8.03, 0.7, 10.51], "O11": [6.82, 4.51, 10.5], "O12": [4.03, 9.47, 11.4], "O17": [5.65, 4.31, 1.24], "O18": [1.67, 5.25, 5.11], "O19": [6.56, 3.26, 6.42], "O24": [3.48, 10.51, 4.72], "O26": [3.18, 10.32, 7.82], "O29": [10.43, -0.06, 9.37], "O30": [3.18, 2.04, 8.74], "O31": [1.52, 2.08, 4.22], "O34": [5.1, 5.93, 5.11], "O35": [9.96, 5.65, 4.23], "O36": [10.02, 1.86, 2.89], "O37": [7.99, 9.71, 7.17], "O38": [3.15, 6.18, 2.32], "O44": [7.26, 2.02, 1.26], "O47": [8.59, 5.1, 1.72], "O51": [6.07, 4.81, 8.12], "O54": [10.84, 6.71, 1.68], "O57": [5.8, 0.88, 7.06], "O60": [6.68, 10.2, 1.18], "O61": [7.92, 7.67, 1.14], "O63": [8.89, 10.95, 4.57], "O64": [4.8, 6.54, 11.43], "O65": [9.83, 2.84, 5.31], "O66": [4.25, 3.82, 10.34], "O70": [5.91, 1.93, 9.31], "O71": [5.68, 9.94, 9.07], "Zr72": [6.98, 5.98, 0.43], "Zr73": [5.48, 7.94, 4.24], "Zr74": [2.06, 3.34, 5.9], "Zr78": [5.96, 2.84, 11.33], "Zr79": [9.89, 8.96, 8.05], "Zr80": [4.51, 10.49, 6.44], "Zr81": [8.29, 6.62, 3.08], "Zr83": [7.52, 0.64, 2.66], "Zr86": [4.84, 5.6, 9.55], "Zr87": [8.27, 9.43, 0.1], "Zr88": [8.27, 9.14, 5.21], "Zr89": [9.52, 3.7, 3.48], "Zr94": [5.07, 2.83, 7.5], "Zr95": [6.87, 5.23, 6.12], "Zr100": [4.03, 0.38, 9.72], "Zr105": [4.95, 4.91, 2.98], "As108": [7.05, 3.72, 3.88]}}]}